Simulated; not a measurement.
{"formula": "Sr2ZnS3", "space_group": "Pnma", "property": "point defect", "of": {"defect": "Zn on Sr's site", "site": ["Sr", "4c", 0.2424, 0.25, 0.9579]}, "method": {"name": "HSE06 supercell at one k-point, with the atoms held where r²SCAN left them after a search in PBEsol, and corrected for its size", "program": "VASP 6.6.1, with our DFT code for the band gap and the permittivities, and pydefect 0.10.1 for the correction"}, "notes": ["An electron that might trap itself beside it wasn't sought. This Zn has no valence electron left to give once the defect's charge is 0, so at +2 the further holes are on the host's atoms. Only the nearest neighbours are listed, so longer bonds may be left out.", "The remaining notes are on the crystal's structure and ground state.", "The gap in r²SCAN is typically 20 to 30% too narrow, by our tests."], "caution": "Some of these results are doubtful; see the notes after them.", "values": {"host_band_gap_eV": 3.38, "stable_charges": [2, 0, -1, -2], "transition_levels": [{"charges": "+2/0", "above_valence_band_eV": 0.46, "below_conduction_band_eV": 2.91}, {"charges": "0/-1", "above_valence_band_eV": 2.86, "below_conduction_band_eV": 0.52}, {"charges": "-1/-2", "above_valence_band_eV": 3.15, "below_conduction_band_eV": 0.22}]}, "structure": {"cell": {"a": 8.481, "b": 4.072, "c": 16.438}, "sites": [["Sr", "4c", 0.0804, 0.25, 0.2149], ["Sr", "4c", 0.2424, 0.25, 0.9579], ["Zn", "4c", 0.128, 0.25, 0.6338], ["S", "4c", 0.0061, 0.25, 0.4006], ["S", "4c", 0.1812, 0.25, 0.7737], ["S", "4c", 0.3737, 0.25, 0.5719]], "relaxed_in": "r²SCAN", "starting_structure": "a calculated one from the Materials Project"}, "ground_state": {"method": "r²SCAN", "program": "our DFT code", "energy_above_hull_meV_per_atom": 36, "magnetic_order": "none"}, "notes_on_the_results": {"notes": ["Charges from +2 to −2 were calculated, in a supercell of 96 atoms whose images lie 11.8 Å apart. There, at one mean-value k-point, away from Γ, VASP relaxed 20 defect structures with PBEsol, and then, with r²SCAN, the best at each charge that the defect held. A relaxation stops, often at its first step in the second functional, once it is predicted to gain under 4 meV more in the first or 8 meV in the second, and that gain is counted. One that runs out of steps may have up to 50 meV left. The size correction (after Kumagai and Oba) uses a static permittivity of 11.5 to 12.2 by axis. Of two sites it is on the one that is lowest at a charge of 0, by 0.31 eV in PBEsol. Its other charges were started only there, and on another site its levels may differ.", "VASP then ran HSE06 on five of the defect's structures and on the perfect cell, with the atoms held. Those are the states that were stable in r²SCAN or might become so, and the hybrid hasn't tested any other charge. The valence-band top is the perfect cell's highest level, moved by r²SCAN's step from its k-point to the true top, and the gap of 3.4 eV is HSE06's by our DFT code.", "As the Fermi level rises through the gap, the defect's charge goes from +2 to 0, then −1, then −2. (+2/0) lies 0.46 eV above the valence-band top and 2.91 eV below the conduction-band bottom. It takes more than one electron at once (negative U), and there the charge +1 lies 0.37 eV higher. (0/−1) lies 2.86 eV above the valence-band top and 0.52 eV below the conduction-band bottom. (−1/−2) lies 3.15 eV above the valence-band top and 0.22 eV below the conduction-band bottom.", "Counting from the valence-band top, the study from r²SCAN's energies, in the same gap, has (+2/0) at 0.42 eV; (0/−1) at 2.79 eV; (−1/−2) at 3.24 eV.", "At a charge of 0, it has 3 S at 2.26 to 2.36 Å, where Sr had 7 S at 2.94 to 3.23 Å (of which 4 S are now 3.57 to 4.30 Å away), and lies 1.2 Å off the site. At a charge of −1, with one unpaired electron and 60% of the atoms' spin on one Zn, it has 3 S at 2.45 to 2.52 Å, where Sr had 7 S at 2.94 to 3.23 Å (of which 4 S are now 3.52 to 3.93 Å away), and lies 0.9 Å off the site. At a charge of −2, it has 7 S at 3.10 to 3.52 Å and 3 Zn at 3.60 to 3.76 Å, where Sr had 7 S at 2.94 to 3.23 Å and 3 Zn at 3.60 to 3.70 Å. At a charge of +2, it has 4 S at 2.34 to 2.44 Å, where Sr had 7 S at 2.94 to 3.23 Å (of which 3 S are now 3.55 to 3.83 Å away), and lies 1.0 Å off the site, and one S atom has moved 1.8 Å towards the defect's site, and two S have formed a bond of 2.10 Å.", "That near the conduction-band bottom, and at so high a charge, (−1/−2) may not lie in the gap at all, given the error of the correction for the cell's size.", "HSE06 often makes so wide a gap too narrow, by a few tenths of an eV or, in the widest, by over 2 eV, so levels may lie further from one edge or both than is given, and one just inside the true gap may be missed."], "on_the_method": {"known_error": "This sort of defect wasn't checked systematically, but donors' levels deeper than 0.1 eV were 0.3 eV from measured ones on average, and anion vacancies' 0.5 eV."}}, "run_times": {"this_property": ["Our DFT code, r²SCAN single point (24 atoms, 16 k-points): 11 s on 4 vCPUs (AMD EPYC 9R45).", "Our DFT code, HSE06 single point (24 atoms, 24 k-points): 1.8 min on 32 vCPUs (AMD EPYC).", "Our DFT code, r²SCAN single point with band energies (24 atoms, 32 k-points, bands at 4 k-points): 33 s on 4 vCPUs (AMD EPYC).", "Our DFT code, r²SCAN DFPT Γ-point phonons, permittivity and Born charges with their ground state (24 atoms, 30 k-points, further k-points of its own for the field's response): 2.3 min on 16 vCPUs (AMD EPYC).", "pydefect, finite-size charge corrections, 29 runs: 2 to 4 s each on 4 vCPUs, summing to 74 s.", "Its runs, timed or not, include those on the perfect crystal, and the semilocal search for the defect's structures."]}}